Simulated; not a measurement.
{"formula": "Rb3IrF6", "space_group": "C2/m", "property": "refractive index and optical absorption", "method": {"name": "r²SCAN with spin–orbit coupling, by independent particles, with the shift that would give HSE06's gap without the coupling, and without excitons, local fields or phonons", "program": "dft", "known_error": "In our tests it missed 15 measured gaps of compounds of Tl, Pb or Bi by 0.4 eV on average, mostly too low, and eight refractive indices were 4% too high."}, "notes": ["Each transition is smeared by 0.1 eV, which limits how well an onset is placed.", "If this gap lies between the filled and the empty d levels of Ir, excitations within that shell can absorb light far below it.", "The onsets share the error of HSE06's gap. We have no test on such crystals, and in our tests on nine compounds of Pd, Pt or Ir without moments, none an oxide, fluoride or chloride, HSE06 missed the measured gap by 0.3 eV on average, either way.", "The remaining notes are on the crystal's structure and ground state.", "In our tests on compounds of Rh, Ir, Pd, Pt or Au with oxygen or a halogen, the gap in r²SCAN was typically 30 to 50% narrower than HSE06's, which may itself be too wide.", "With spin–orbit coupling a gap in r²SCAN is usually too narrow, so it needn't be nearer the real one than the gap without."], "values": {"refractive_index_at_long_wavelengths": 1.5, "electronic_permittivity": 2.26, "refractive_index_at_589_nm": 1.51, "birefringence_at_long_wavelengths": 0.006, "birefringence_at_589_nm": 0.007, "abbe_number": 77, "onset_of_direct_absorption_at_1_per_μm_eV": 7.65, "onset_above_band_gap_eV": 3.33, "onset_of_direct_absorption_at_10_per_μm_eV": 8.91, "direct_absorption_at_589_nm_per_μm": 0, "efficiency_of_an_ideal_solar_cell_0.5_μm_thick_by_direct_absorption_percent": 0.0}, "structure": {"cell": {"a": 10.799, "b": 6.222, "c": 6.692, "beta": 122.85}, "sites": [["Rb", "2a", 0, 0, 0], ["Rb", "4i", 0.2358, 0, 0.7284], ["Ir", "2d", 0, 0.5, 0.5], ["F", "4i", 0.2945, 0, 0.2029], ["F", "8j", 0.0537, 0.2738, 0.3437]], "relaxed_in": "r²SCAN", "starting_structure": "a calculated one from the Open Quantum Materials Database"}, "ground_state": {"method": "r²SCAN", "program": "dft", "energy_above_hull_meV_per_atom": 10, "magnetic_order": "none"}, "notes_on_the_results": {"notes": ["Every transition is moved up by 1.57 eV, which without the coupling would make the least direct gap 4.71 eV, as in HSE06. The coupling narrows r²SCAN's least direct gap by 0.33 eV, to 2.81 eV, which the shift makes 4.38 eV. It narrows r²SCAN's band gap by 0.32 eV, and the same change turns the 4.64 eV in HSE06 into 4.32 eV.", "Direct absorption that is under 1 per μm, but can still matter in a thick piece, begins at the least direct gap of 4.38 eV.", "Some polarisation reaches 1 per μm at 7.09 eV, and at 7.73 eV all of them do, a spread of 0.64 eV. The first polarisation lies at 21° from c and the last along b, 90° apart. In between, the strongest absorption falls back to 0.90 per μm, at 7.52 eV.", "Up to 11 eV, the mean ε₂, smoothed by 0.1 eV, has peaks of 3.2 at 9.3 eV and 4.7 at 10.1 eV.", "Without the coupling, by the same functional and shift, absorption would reach 1 per μm at 7.57 eV, which is 2.93 eV above its band gap of 4.64 eV; the index at 589 nm would be 1.52; the Abbe number would be 76.4; a film's efficiency would be 0.0%.", "HSE06's own gap with the coupling is 4.19 eV, where this spectrum takes 4.32.", "The remaining notes are on the crystal's structure and ground state.", "The crystal's relaxation began in space group P-1 with 10 atoms in the primitive cell, and ended within 0.03 Å of the higher symmetry of space group C2/m."]}, "run_times": {"this_property": ["r²SCAN single point (10 atoms, 48 k-points): 10 s on 4 vCPUs (Intel Xeon).", "r²SCAN single point (10 atoms, 6×6×6 k-mesh): 13 s on 16 vCPUs (Intel Xeon).", "HSE06 single point with band energies (10 atoms, 3×3×3 k-mesh, bands at 8 k-points): 12 s on 16 vCPUs (Intel Xeon).", "r²SCAN+SOC single point with band energies (10 atoms, 48 k-points, with a search for the band edges over many further k-points): 17 s on 16 vCPUs (Intel Xeon).", "r²SCAN+SOC single point with independent-particle optics (10 atoms, 180 k-points, 1,440-point k-mesh for the optics, 172 bands): 9.6 min on 16 vCPUs (Intel Xeon).", "r²SCAN single point with independent-particle optics (10 atoms, 180 k-points, 1,440-point k-mesh for the optics, 86 bands): 78 s on 16 vCPUs (Intel Xeon).", "r²SCAN single point with independent-particle optics (10 atoms, 108 k-points, 86 bands, k·p interpolation between the k-points): 68 s on 4 vCPUs (Intel Xeon).", "Together these used 3.2 vCPU-hours."]}}